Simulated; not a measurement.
{"formula": "BaRu(BO3)2", "space_group": "R-3c", "property": "relaxed structure and formation energy", "method": {"name": "r²SCAN", "program": "dft", "known_error": "On oxides and halides in our tests, it missed measured formation enthalpies by 0.07 eV per atom and volumes by 1% on average. Its competing phases and elements may have used any of our builds. Put on one zero, their energies agreed within 0.13 meV per atom in nine of ten, but about one magnetic run in fifty ended in another state."}, "notes": ["A learned potential took the relaxation's first steps, and DFT finished it. No distortion of lower symmetry was looked for, except any that an order of spins or orbitals brings, so the crystal may be unstable against one.", "The hull is built from a list of measured and predicted phases of these elements, in the same method. Most of those were relaxed by a learned potential and then loosely by DFT, which in a few left the potential's cell as it was.", "In our tests the cohesive energies of 22 transition metals missed by 0.4 eV per atom on average, and a compound carries its elements' errors in proportion.", "The formation energy is relative to bcc Ba, hcp Ru, α-rhombohedral B and O₂ molecules.", "Our list of phases has no other structure of this formula, so none was compared.", "The calculation leaves out spin–orbit coupling, which is strong on Ru, and can change or remove the moments, and with them the order and any gap.", "r²SCAN can choose the wrong magnetic order, or give one to a crystal that really has none."], "caution": "Some of these results are doubtful; see the notes after them.", "values": {"formation_energy_eV_per_atom": -2.321, "energy_above_hull_meV_per_atom": 69, "cohesive_energy_eV_per_atom": 6.1, "band_gap_eV": 0.33, "gap_is_direct": false, "least_direct_gap_eV": 0.55, "density_g_per_cm3": 4.78, "volume_Å3_per_atom": 12.37, "magnetic_order": "antiferromagnetic", "kind_of_order_is_decided_in_this_method": true, "net_moment_μB_per_formula_unit": 0.0, "dimensions_of_bonding": 3, "is_polar": false, "nearest_neighbours_Å": {"B–O": 1.37, "Ru–O": 1.99, "Ba–O": 2.72}, "neighbours": {"Ba": "6 O at 2.72 Å [BaO₆ trigonal prism; 6 more O at 3.35 Å]", "Ru": "6 O at 1.99 Å [RuO₆ octahedron]", "B": "3 O at 1.37 Å", "O": "1 B at 1.37 Å, 1 Ru at 1.99 Å (B–O–Ru 132°) and 1 Ba at 2.72 Å"}, "lowest_mixture_of_other_formulas": [{"formula": "BaB2O4", "space_group": "P2_1/c", "share_of_atoms": 0.7, "formation_energy_eV_per_atom": -2.903, "structure_is_from": "our own calculations"}, {"formula": "RuO2", "space_group": "P4_2/mnm", "share_of_atoms": 0.3, "formation_energy_eV_per_atom": -1.193, "structure_is_from": "the Materials Project"}], "energy_above_that_mixture_meV_per_atom": 69}, "structure": {"cell": {"a": 5.008, "c": 34.164}, "sites": [["Ba", "6a", 0, 0, 0.25], ["Ru", "6b", 0, 0, 0], ["B", "12c", 0, 0, 0.1356], ["O", "36f", 0.0298, 0.4388, 0.2996]], "relaxed_in": "r²SCAN", "before_relaxation": {"source": "a calculated one from the Open Quantum Materials Database", "space_group": "R-3c", "cell": {"a": 5.035, "c": 33.461}, "sites": [["Ba", "6a", 0, 0, 0.25], ["Ru", "6b", 0, 0, 0], ["B", "12c", 0, 0, 0.135], ["O", "36f", 0.0306, 0.4387, 0.299]]}}, "notes_on_the_results": {"notes": ["Through its 6 O, Ba shares corners with 6 Ru and 6 B. Through its 6 O, Ru shares corners with 6 Ba and 6 B. Through its 3 O, B shares corners with 3 Ba and 3 Ru.", "The BaB₂O₄ in the mixture lies 8 meV per atom below a measured form, which is in space group R3c (COD 2015570).", "The band gap is indirect, from a point near k = (0.33, 0.33, 0) to Γ. The least direct gap lies at a point near k = (0.33, 0.24, 0.83). Here k is in the reciprocal axes of the conventional cell.", "Without a U, the gap in r²SCAN of a compound with moments on an open d shell can be several times too narrow."]}, "run_times": {"relaxation_and_ground_state": ["The learned potential PET-MAD, first guess at the structure, which DFT may not use (20 atoms): 14 s on 4 vCPUs (Intel Xeon).", "r²SCAN single point, 4 runs (20 atoms): from 11 s (49 k-points, spin-polarised) to 26 s (100 k-points, spin-polarised, light settings) on 4 vCPUs, summing to 67 s.", "r²SCAN single point, 10 runs (spin-polarised): from 5 s (20 atoms, 100 k-points, light settings) to 34 s (80 atoms, 36 k-points, light settings) on 16 vCPUs, summing to 2.4 min.", "r²SCAN relaxation (20 atoms, 100 k-points, spin-polarised, 6 steps): 12 s on 16 vCPUs (AMD EPYC).", "r²SCAN single point with band energies, 3 runs (20 atoms, 200 k-points, spin-polarised): from 13 s (bands at 19 k-points) to 27 s (bands at 119 k-points) on 16 vCPUs (AMD EPYC), summing to 55 s.", "Together these used 62 vCPU-minutes."]}}